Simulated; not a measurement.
{"film": "CoSi", "face": "CoSi(100)", "precursor": "CoCl2", "co_reactants": ["SiH4"], "about": "A calculated cycle of thermal atomic layer deposition (ALD), in growth on one face of the film itself, so it says nothing of nucleation on another material. Its values are calculated, and use a measurement only where they say so. The precursor and the process may never have been tried, and volatility wasn't calculated. * marks an adsorbed species, (g) a gas and (s) a solid. Formulas show which atoms are joined, and no multiple bonds.", "caveat": "In rev-vdW-DF2's tests of this slab with Cl, CO and an adatom, a finer k-mesh than the energies' moved an energy of adsorption by up to 0.008 eV (0.5%), a wider cell (where the site was the same) by 0.005 eV (0.3%), and more held layers by 0.01 eV (0.7%), where the percentages are of those energies' mean size. The clean slab has no moment in rev-vdW-DF2, but r²SCAN+rVV10 has a magnetic state that is 20 meV an atom lower, which isn't used.", "series": ["Thermal ALD on CoSi(100) with SiH4, in which the metal's precursor changes", "Thermal ALD on CoSi(100) from CoCl2, in which the co-reactant changes", "Thermal ALD from CoCl2 and SiH4, in which the film or its face changes"], "conditions": "CoCl2 at 10 Pa for 2 s, then SiH4 at 100 Pa for 10 s, each followed by 5 s in vacuum. Single CoCl2 units are in equilibrium with larger molecules, which are taken to land as such units with no barrier.", "method": {"slab": "The slab was cut from the crystal at rev-vdW-DF2's lattice (a = 4.419 Å), and is 7.5 Å thick, with its lowest 50% of atoms held and Co and Si outermost. In rev-vdW-DF2 it had the lowest surface energy, by only 1 to 3%, of 29 endings of 6 low-index faces that aren't polar, each in its smallest cell, at chemical potentials midway between those of the film's equilibria with its two neighbouring solids.", "dft": "Plane-wave PAW DFT in our DFT code. Each adsorbed fragment and each step was calculated alone on a slab about 11 to 14 Å wide. Learned potentials proposed poses and paths, and rev-vdW-DF2 gave the structures and the adsorbates' harmonic vibrations. r²SCAN+rVV10, optB88-vdW and RPBE are single points on those. optB88-vdW is close kin to rev-vdW-DF2, so their agreement shows little. RPBE has no dispersion, and can leave a molecule unbound on those structures, which acts as a false barrier to its landing, so its kinetics means little for bulky precursors. r²SCAN+rVV10 would make this slab a magnet, so for states with a moment it ran without spin, and rev-vdW-DF2's change with spin was added. ", "network": "The steps were listed by rule: the loss of each ligand, the scissions of small fragments, chosen transfers of H and of ligands, and the ways to volatile products. A step outside that list may be faster. A metal complex or silane that any of our cycles doses is taken only in the pose in which it lands, even where a step makes it on the face. Some have a form that is lower by 0.2 to about 2 eV, so such a step can be far too slow.", "rates": "Harmonic transition-state theory, on the adsorbates' own modes less a saddle's lowest, with those under 50 cm⁻¹ raised to that, and ideal gases with their full entropy. There's no tunnelling, and equivalent paths count once. Diffusion and a molecule's landing in its adsorbed state are assumed to have no barrier. An atom joins or leaves a solid, with no barrier, as a bare adatom. On a flat face a lone one usually lies well above the solid, so the last ligand may leave more easily at a real step or island. A metal atom can also do so with one of the face's O, as at a kink, and in a further run with one halogen. Either can give etching, which may or may not be real. Where DFT's layers of a compound film's own elements, or of Al or Zn, gather into islands, atoms also pass straight between those and the solids, which can speed etching as well as growth, though a step's values are a lone adatom's. Other atoms first have to leave theirs.", "simulation": "Our own mean-field rate equations, with 15 sites a nm² and nothing fitted to measurements, ran from the clean face for up to 100 cycles. Residues can go on building up for thousands, so even a growth that isn't marked as still changing may later fall, or stop. By-products never return, one with a metal, Si or B but no C or H leaves no faster than its vapour pressure in that functional allows (where it isn't also a reactant, and the calculated solids and 100 Pa of O2 can make it up; RPBE's is often many powers of ten above the others', and can give false etching), and the face keeps its structure. In a cycle, residues stay on top and block the face, and a solid that their chemical potentials favour is only noted. The precursor was also run by itself, on the steps that all its cycles on this face share, and once more with its metal's carbides, nitrides, oxides and phosphides free to grow and one atomic layer of the film within reach. Any carbon of its own can also become graphite, with no barrier, in a third such run, and in no other. In those three its own O, and its N except on a nitride, are crowded as its other fragments are. No other solid has a surface of its own, so the model can miss the growth of an oxide that ends a real window. The cycles ended sooner only where they repeated exactly, or were very slow to integrate. Any others are marked as still changing if their deposit varied by over 5% plus 0.005 atoms a nm² in the last 30, unless they swing. A swing's mean can depend on the time steps. The metal and each calculated compound of the film's two elements can grow, with no barrier to nucleation or to mixing, though a bare metal atom reaches a compound only through its pure solid, and one atomic layer of the earlier film can react in each cycle, or in the whole of a reactant's run by itself. Many windows rest on that depth. Si or B that nothing takes up stays adsorbed, so its dose limits itself by assumption. Bare foreign adatoms that are under 1e-20 a site name no solid, unless the face also holds islands of them, or bare carbon chains.", "crowding": "A fragment's binding weakens as in DFT's layers of it, or of one with the same two or more atoms other than H, and steeply beyond the densest, which a small cell can make too sharp for a large ligand. Any other, and NH3, is raised by the layer's spreading pressure times its van der Waals footprint, and if it's volatile by at most its binding. Any attraction in DFT's layers is left out, unless single atoms gather into islands. A gas with a calculated vapour pressure counts as volatile above 1e-4 Pa, a sharp switch that can itself start or stop the growth. Only this cycle's own layers lend their curves, so another cycle on this face may crowd the same fragment differently. A molecule that may lie on top of the layer takes almost no room, so one that evaporates slowly can pile up past a layer. A metal complex's saddle is raised as its reactants are, and any other by the mean of its two sides. There are no hydrogen bonds between unlike species, so NH3 and H2O are hindered too much. In 5678 of our rev-vdW-DF2 calculations of a fragment or a saddle in a layer of another, made after this rule was chosen, the mean rise was 0.52 eV, and 0.80 eV by this rule, whose mean error was 0.50 eV (77% of the rises' mean size). 40% of those layers were of O, CO, Cl or F, and 75% on pure metals. A full layer can jam, since a step's products need their whole size in it, which can give a false lack of growth. Growth can be very sensitive to those sizes: making one residue 7% smaller cut one cycle's a hundredfold, and giving fragments that differ only in H their own sizes, in place of one, moved some onsets by over 200 K, in several functionals alike. The model also assumes that H crowds only H, that bare metal atoms crowd only each other, that a co-reactant's own O, N, halogen, Si, B, Al or Zn species crowd only each other (but for O beside a halide or oxide precursor), and that all the rest crowd each other. In DFT's layers those groups do crowd each other. The assumption stands in for a real layer's defects and for reactions on top of it, so the groups' amounts can add up to more than a real face holds. One further run has a single group."}, "checks_against_measurements": ["This model missed our pass mark against published processes (70% of each outcome right, and temperatures within 50 K, better than guessing their median and 75% in order). So did an earlier version, whose cases guided its changes. It ran at its own doses, on flat faces, and is fitted to no case, but wasn't built blind to any. Growth counted, self-limited or not, at any temperature that the paper tried, unless one foreign solid stayed favoured. The figures are rev-vdW-DF2's. Its new cases are too few for a pass. Of 6 processes that grew the metal, it grew it in 3, but all of those are just old cases with one more dose. In 6 that grew an oxide or a nitride, it grew no metal, but nothing else either. For 7 precursors, its temperatures of decomposition were a mean 219 K from the published ones (42% of the absolute temperature; +162 K with its sign), or 120 K (23%; +40 K) if their carbon can become graphite, against 85 K for guessing their median. Many of the published ones are only upper bounds, and one is disputed. On the old cases, which are no test of the changes, it grew the metal in 19 of the 24 that did (RPBE in 4, and rev-vdW-DF2 in 2 if every adsorbate crowds every other), and wrongly in 3 of the 11 that didn't. It was off by 78 K (16%; +58 K) in 18 lowest reported temperatures of growth, against 47 K for guessing, and by 267 K (50%; +255 K) in 8 of decomposition, or 126 K (24%; +37 K) with graphite, against 86 K. Temperatures outside 50 to 650 °C count as those ends, and without graphite 9 of the 15 precursors didn't decompose below 650 °C. Most of the processes that grew the metal burn the ligands of Ru, Rh or Ir, and none confirms the model's growth from a chloride, or of a silicide or an aluminide.", "Against the tabulated enthalpies of 26 whole reactions of 12 precursors (halides, carbonyls and RuO₄), for each molecule of precursor, the mean absolute error was 1.57 eV (47% of the mean size) in rev-vdW-DF2, 1.59 (47%) in r²SCAN+rVV10, 1.94 (57%) in optB88-vdW and 1.76 (52%) in RPBE. Every one was too far uphill in every method, so the methods' spread doesn't show this error. VASP repeated three of them in all but RPBE, and was a further 0.05 to 0.36 eV uphill (2% to 13% of the error). In rev-vdW-DF2, 93 differences between them of over 0.3 eV (5.1 on average) were 15% off, and 95% had the right sign. So rev-vdW-DF2 missed our pass mark (0.5 eV and 15%). For 3 that burn two precursors' ligands, the mean absolute error was 5.53 eV (8.9% of the mean size) in rev-vdW-DF2, 4.46 (7.1%) in r²SCAN+rVV10, 5.67 (9.1%) in optB88-vdW and 4.88 (7.8%) in RPBE. So rev-vdW-DF2 missed our pass mark (the same).", "Against 15 barriers of small molecules on Ru, Rh, Ir and NiAl, derived from measurements (three are those of functionals that match molecular beams, one of them RPBE), the mean absolute error was 0.41 eV (46% of the mean size) in rev-vdW-DF2, 0.50 (55%) in r²SCAN+rVV10, 0.35 (39%) in optB88-vdW and 0.16 (18%) in RPBE. On average rev-vdW-DF2 put the 7 from the gas 0.56 eV (77%) too low, the 5 splittings on the surface 0.29 eV (31%) too low and the 3 recombinations 0.28 eV (22%) too high. In rev-vdW-DF2, 29 differences between them of over 0.2 eV (0.87 on average) were 58% off, and 86% had the right sign. So rev-vdW-DF2 missed our pass mark (0.2 eV and 25%, with differences under 50% off and 85% right in sign). RPBE met it. Trends between faces are barely tested. No measured case had a halogen, a precursor or a large ligand, or was on Mo or a silicide.", "Against 9 binding energies of H, O and small molecules on Ru, Rh and Ir, derived from measurements, the mean absolute error was 0.33 eV (29% of the mean size) in rev-vdW-DF2, 0.49 (43%) in r²SCAN+rVV10, 0.33 (29%) in optB88-vdW and 0.29 (25%) in RPBE. In rev-vdW-DF2, all of them were too strong. RPBE's error is mostly that of NH₃ and two alkanes, which it binds too weakly or not at all. In rev-vdW-DF2, 7 differences between them of over 0.2 eV (0.61 on average) were 25% off, and 100% had the right sign. So rev-vdW-DF2 missed our pass mark (0.2 eV and 25%, with differences under 50% off and 85% right in sign). Trends between faces are barely tested. No measured case had a halogen, a precursor or a large ligand, or was on Mo or a compound."], "this_network": {"fragments": 23, "steps": {"with a saddle": 30, "dropped, since a fragment of theirs falls apart by itself": 1}, "layers": 7}, "how_steps_are_given": "Each functional's list is the reaction energy and the barrier (electronic, in eV), and log10 of the rate constant per second at 200, 300 and 400 °C. All are for the bare face, and count from reactants that lie apart, so crowding changes them. A rate is the constant times each reactant's coverage, and a landing's is for one site at its dose's pressure. The bonds and the prefactor are rev-vdW-DF2's, and the prefactor goes with the electronic barrier at 300 °C. The lists of fastest steps rank only scissions, chosen transfers and desorption, and not additions or most other reverse steps, which may be faster.", "cycle": {"simulation": "rev-vdW-DF2's at 225 °C", "outcome": "self-limited growth, off the film's composition; a dose converts or removes nearly all of the main solid within reach, so the amounts may depend on that assumed depth", "its last cycle's balance for each Co atom, to two figures, without traces but with side reactions, which an endless supply of gas can make huge": "0.5 [CoCl2]2(g) + 2.9 SiH4(g) → CoSi2(s) + 0.23 SiHCl3(g) + 0.65 SiCl2(g) + 5.7 H2(g)", "route": "One closed route along that cycle's net flows, for one unit of CoSi2. Others run beside it, so its net reaction needn't be the balance.", "net": {"reaction": "1/2 [CoCl2]2(g) + 3 SiH4(g) → CoSi2(s) + SiCl2(g) + 6 H2(g)", "electronic energy, and free energy at 200, 300 and 400 °C with each gas at 1 bar, in eV": {"rev-vdW-DF2": [-2.71, -4.59, -4.93, -5.29], "r²SCAN+rVV10": [-1.74, -3.61, -3.96, -4.31], "optB88-vdW": [-2.26, -4.13, -4.48, -4.84], "RPBE": [-1.74, -3.61, -3.96, -4.32]}, "agreement": "The functionals agree on the sign at 300 °C, where they differ by up to 0.97 eV, or 22% of its mean size.", "by_other_methods": {"about": "Enthalpy at 298 K, partly from measurement. The gases and the solid's free atoms are in each method, in Gaussians, with rev-vdW-DF2's vibrations. The atoms condense by their elements' measured enthalpies of sublimation (CRC Handbook, 2000), and a compound forms from its elements in rev-vdW-DF2. It has no spin–orbit coupling, whose lowering of a heavy atom would put deposition further downhill. No rate or simulation uses it. Against the tabulated enthalpies of 12 reductions of gaseous halides and oxides by H₂, the mean absolute error was 0.46 eV (20% of the mean size) in ωB97M-V, 0.55 (23%) in ωB97M(2) and 0.35 (15%) in CCSD(T). So ωB97M-V missed our pass mark (0.5 eV and 15%). On the 26 reactions by which the slabs' methods were checked, the mean absolute error was 0.72 eV (21% of the mean size) in ωB97M-V, 0.85 (25%) in ωB97M(2) and 0.32 (9.4%) in CCSD(T). On the 3 that burn ligands, the mean absolute error was 1.68 eV (2.7% of the mean size) in ωB97M-V, 1.68 (2.7%) in ωB97M(2) and 0.32 (2.1%) in CCSD(T) (on the 1 that gave a value). No scored case had Rh or Ir. The double hybrid ωB97M(2) can break down on Ni and Co complexes: it gives 4.0 eV for Ni(CO)4 → Ni + 4 CO, over twice CCSD(T)'s 1.9. No scored case had Co.", "enthalpy_at_25_°C_eV": {"ωB97M-V": -2.12, "ωB97M(2)": -1.96}}}, "doses": [{"dose": "CoCl2", "sum": "1/2 [CoCl2]2(g) + 2 Si* → CoSi(s) + SiCl2(g)", "steps": [{"step": "[CoCl2]2(g) → 2 CoCl2*", "times": "1/2", "rev-vdW-DF2": [-6.4, 0.0, 3.7, 3.6, 3.3], "r²SCAN+rVV10": [-5.46, 0.0, 3.7, 3.5, 2.7], "optB88-vdW": [-6.22, 0.0, 3.7, 3.6, 3.1], "RPBE": [-4.17, 0.0, 3.1, 1.4, 0.1]}, {"step": "CoCl2* + Si* → CoCl* + SiCl*", "note": "Its top is the highest of several saddles.", "rev-vdW-DF2": [0.44, 0.44, 8.8, 9.7, 10.3], "r²SCAN+rVV10": [0.62, 0.62, 6.9, 8.1, 9.0], "optB88-vdW": [0.41, 0.41, 9.0, 9.9, 10.5], "RPBE": [0.32, 0.32, 10.1, 10.8, 11.3], "bonds_at_the_saddle": "Co–Cl 3.08 Å, Cl–Si 2.11 Å", "log10_prefactor": 13.5}, {"step": "CoCl* → Co* + Cl*", "rev-vdW-DF2": [0.78, 0.8, 4.3, 5.8, 6.8], "r²SCAN+rVV10": [0.9, 0.92, 3.1, 4.7, 5.9], "optB88-vdW": [0.78, 0.79, 4.4, 5.8, 6.9], "RPBE": [0.73, 0.74, 4.9, 6.3, 7.2], "bonds_at_the_saddle": "Co–Cl 3.19 Å", "log10_prefactor": 12.8}, {"step": "SiCl* + Cl* → SiCl2*", "rev-vdW-DF2": [0.06, 0.29, 9.2, 9.8, 10.2], "r²SCAN+rVV10": [-0.01, 0.22, 10.1, 10.5, 10.8], "optB88-vdW": [0.06, 0.28, 9.3, 9.9, 10.2], "RPBE": [0.01, 0.2, 10.2, 10.6, 10.9], "bonds_at_the_saddle": "Cl–Si 3.58 Å", "log10_prefactor": 12.4}, {"step": "SiCl2* → SiCl2(g)", "rev-vdW-DF2": [2.42, 2.42, -7.8, -3.5, -0.5], "r²SCAN+rVV10": [2.89, 2.89, -12.8, -7.6, -4.0], "optB88-vdW": [2.29, 2.29, -6.4, -2.4, 0.5], "RPBE": [1.55, 1.55, 1.5, 4.1, 6.0], "log10_prefactor": 17.8}, {"step": "Co* → Co(s)", "note": "r²SCAN+rVV10's energy is left out, since the adatom's borrowed change with spin wouldn't cancel against the solid's own. That functional's simulation still uses it.", "reaction_energy_eV": {"rev-vdW-DF2": -1.12, "optB88-vdW": -1.08, "RPBE": -0.96}}, {"step": "1/2 Co(s) + Si* → 1/2 CoSi2(s)", "times": "2", "reaction_energy_eV": {"rev-vdW-DF2": -0.59, "r²SCAN+rVV10": -0.55, "optB88-vdW": -0.58, "RPBE": -0.57}}, {"step": "CoSi2(s) → CoSi(s) + Si*", "reaction_energy_eV": {"rev-vdW-DF2": 0.09, "r²SCAN+rVV10": 0.16, "optB88-vdW": 0.17, "RPBE": 0.09}}]}, {"dose": "SiH4", "sum": "CoSi(s) + 3 SiH4(g) → CoSi2(s) + 6 H2(g) + 2 Si*", "steps": [{"step": "SiH4(g) → SiH4*", "times": "3", "rev-vdW-DF2": [-1.07, 0.0, 5.2, 5.1, 5.1], "r²SCAN+rVV10": [-1.32, 0.0, 5.2, 5.1, 5.1], "optB88-vdW": [-0.95, 0.0, 5.2, 5.1, 5.1], "RPBE": [-0.51, 0.0, 5.2, 5.1, 5.1]}, {"step": "SiH4* → SiH3* + H*, with no saddle by assumption", "times": "3", "note": "Many starts of SiH4* fell apart as they relaxed on the learned potential PET-MAD, so the simulation lets it split and rejoin with no saddle, beside any path that has one. DFT didn't test that.", "reaction_energy_eV": {"rev-vdW-DF2": -0.36, "r²SCAN+rVV10": -0.41, "optB88-vdW": -0.27, "RPBE": -0.25}}, {"step": "SiH3* → SiH2* + H*", "times": "3", "rev-vdW-DF2": [0.04, 0.2, 11.6, 11.9, 12.1], "r²SCAN+rVV10": [-0.02, 0.16, 12.1, 12.3, 12.5], "optB88-vdW": [0.09, 0.25, 11.1, 11.5, 11.8], "RPBE": [0.06, 0.18, 11.8, 12.1, 12.3], "bonds_at_the_saddle": "Si–H 2.28 Å", "log10_prefactor": 13.7}, {"step": "SiH2* → SiH* + H*", "times": "3", "rev-vdW-DF2": [0.24, 0.24, 11.4, 11.8, 12.0], "r²SCAN+rVV10": [0.4, 0.4, 9.8, 10.5, 11.0], "optB88-vdW": [0.25, 0.25, 11.4, 11.8, 12.0], "RPBE": [0.24, 0.24, 11.3, 11.7, 11.9], "bonds_at_the_saddle": "Si–H 2.51 Å", "log10_prefactor": 13.9}, {"step": "SiH* → Si* + H*", "times": "3", "rev-vdW-DF2": [-0.04, 0.01, 12.9, 12.9, 13.0], "r²SCAN+rVV10": [-0.05, 0.0, 13.0, 13.1, 13.1], "optB88-vdW": [-0.04, 0.03, 12.7, 12.8, 12.8], "RPBE": [-0.05, 0.02, 12.9, 12.9, 13.0], "bonds_at_the_saddle": "Si–H 2.17 Å", "log10_prefactor": 13.1}, {"step": "CoSi(s) + Si* → CoSi2(s)", "reaction_energy_eV": {"rev-vdW-DF2": -0.09, "r²SCAN+rVV10": -0.16, "optB88-vdW": -0.17, "RPBE": -0.09}}, {"step": "2 H* → H2*", "times": "6", "rev-vdW-DF2": [-0.21, 0.22, 11.6, 12.0, 12.3], "r²SCAN+rVV10": [-0.26, 0.16, 12.2, 12.5, 12.7], "optB88-vdW": [-0.2, 0.26, 11.1, 11.6, 11.9], "RPBE": [-0.21, 0.26, 11.1, 11.6, 11.9], "bonds_at_the_saddle": "H–H 1.97 Å", "log10_prefactor": 13.9}, {"step": "H2* → H2(g)", "times": "6", "rev-vdW-DF2": [0.66, 0.66, 8.5, 9.6, 10.3], "r²SCAN+rVV10": [0.83, 0.83, 6.6, 8.0, 9.0], "optB88-vdW": [0.59, 0.59, 9.2, 10.2, 10.8], "RPBE": [0.44, 0.44, 10.8, 11.5, 11.9], "log10_prefactor": 15.3}]}]}, "competing_reactions": {"fastest_steps_of_each_reactant_and_ligand": {"CoCl2*": [{"step": "CoCl2* + Si* → CoCl* + SiCl*", "values": "as above"}, {"step": "CoCl2* → CoCl* + Cl*", "rev-vdW-DF2": [0.47, 0.65, 6.1, 7.3, 8.1], "r²SCAN+rVV10": [0.59, 0.76, 4.9, 6.3, 7.3], "optB88-vdW": [0.45, 0.64, 6.2, 7.4, 8.2], "RPBE": [0.29, 0.5, 7.6, 8.5, 9.2], "bonds_at_the_saddle": "Co–Cl 3.15 Å", "log10_prefactor": 13.0}, {"step": "CoCl2* + SiH3* → CoCl* + SiH3Cl*", "rev-vdW-DF2": [0.53, 0.93, 3.3, 5.1, 6.3], "r²SCAN+rVV10": [0.74, 1.13, 1.2, 3.3, 4.8], "optB88-vdW": [0.41, 0.82, 4.5, 6.1, 7.1], "RPBE": [0.33, 0.75, 5.2, 6.7, 7.6], "bonds_at_the_saddle": "Co–Cl 2.72 Å, Cl–Si 2.81 Å", "log10_prefactor": 13.2}, {"step": "CoCl2* → CoCl2(g)", "rev-vdW-DF2": [3.98, 3.98, -23.7, -16.4, -11.4], "r²SCAN+rVV10": [3.44, 3.44, -17.9, -11.7, -7.4], "optB88-vdW": [3.85, 3.85, -22.3, -15.3, -10.5], "RPBE": [2.61, 2.61, -9.1, -4.4, -1.1], "log10_prefactor": 18.5}], "SiH4*": [{"step": "SiH4* → SiH3* + H*", "rev-vdW-DF2": [-0.36, 0.09, 12.0, 12.1, 12.2], "r²SCAN+rVV10": [-0.41, 0.17, 11.1, 11.4, 11.6], "optB88-vdW": [-0.27, 0.07, 12.2, 12.3, 12.4], "RPBE": [-0.25, 0.11, 11.7, 11.9, 12.0], "bonds_at_the_saddle": "Si–H 1.93 Å", "log10_prefactor": 12.9}, {"step": "SiH4* + Cl* → SiH3* + HCl*", "rev-vdW-DF2": [0.57, 0.66, 6.0, 7.2, 8.0], "r²SCAN+rVV10": [0.58, 0.71, 5.5, 6.8, 7.7], "optB88-vdW": [0.67, 0.69, 5.8, 7.0, 7.8], "RPBE": [0.63, 0.68, 5.8, 7.0, 7.9], "bonds_at_the_saddle": "Si–H 2.12 Å, H–Cl 1.43 Å", "log10_prefactor": 13.0}, {"step": "SiH4* → SiH4(g)", "rev-vdW-DF2": [1.07, 1.07, 4.8, 6.7, 8.0], "r²SCAN+rVV10": [1.32, 1.32, 2.1, 4.5, 6.1], "optB88-vdW": [0.95, 0.95, 6.0, 7.7, 8.9], "RPBE": [0.51, 0.51, 10.7, 11.6, 12.1], "log10_prefactor": 16.1}]}, "the_precursor_alone": {"about": "One dose and purge of the precursor on the clean face at 400 °C, in rev-vdW-DF2's simulation.", "gases_given_off_less_taken_up_per_nm2": {"[CoCl2]2(g)": -6.5, "SiCl4(g)": 6.0, "CoCl2(g)": -5.8, "Cl2(g)": 1.6, "SiCl2(g)": 1.5}, "left_on_each_nm2": {"CoCl2*": 3.7, "Co*": 0.12, "Cl*": 0.12}, "doubt": "For its gases to leave at 400 °C, the model's crowding has to weaken their binding: Cl2's by at least 1.8 eV. On a real face they may stay, or react in another way.", "one_of_its_routes": "[CoCl2]2(g) → 2 CoCl2*", "steps": [{"step": "[CoCl2]2(g) → 2 CoCl2*", "values": "as above"}]}, "by_thermodynamics": {"about": "Each reactant's most favourable overall reaction by itself or with the film, whatever its rate, among the calculated solids and this network's gases, by rev-vdW-DF2's free energy at 300 °C.", "CoCl2": {"reaction": "4 CoSi(s) + [CoCl2]2(g) → 3 Co2Si(s) + SiCl4(g)", "electronic energy, and free energy at 200, 300 and 400 °C with each gas at 1 bar, in eV": {"rev-vdW-DF2": [-3.64, -3.27, -3.19, -3.11], "r²SCAN+rVV10": [-2.62, -2.24, -2.16, -2.09], "optB88-vdW": [-3.65, -3.27, -3.19, -3.12], "RPBE": [-2.72, -2.35, -2.27, -2.19]}, "agreement": "The functionals agree on the sign at 300 °C, where they differ by up to 1.03 eV, or 38% of its mean size."}, "SiH4": {"reaction": "CoSi(s) + SiH4(g) → CoSi2(s) + 2 H2(g)", "electronic energy, and free energy at 200, 300 and 400 °C with each gas at 1 bar, in eV": {"rev-vdW-DF2": [-0.4, -0.92, -1.02, -1.12], "r²SCAN+rVV10": [-0.43, -0.95, -1.04, -1.14], "optB88-vdW": [-0.32, -0.84, -0.93, -1.04], "RPBE": [-0.15, -0.67, -0.77, -0.87]}, "agreement": "The functionals agree on the sign at 300 °C, where they differ by up to 0.27 eV, or 29% of its mean size."}}, "decomposition_in_the_gas": {"method": "Single points in Gaussian bases in our DFT code, on PBE0-D3(BJ) structures, for the single steps that a search with the learned potential OrbMol-v2 found likeliest. Saddles have transition-state theory's rates, and bonds that break without one a ceiling, from rejoining at every collision. The rates are for 10 Pa of the vapour in 100 Pa of N2, and are forward ones alone, so less is lost where the products rejoin. Surfaces, chains and routes of several steps aren't counted, and can be far faster. Against 5 measured rates of silanes' and aluminium alkyls' eliminations at high pressure, the rates were off by a mean factor of 18.1 in ωB97M-V, 19.8 in PBE0-D3(BJ) and 86.0 in r²SCAN-D4. As free-energy barriers, in ωB97M-V, 8 differences between them of over 0.2 eV (0.68 on average) were 29% off, and 100% had the right sign. So ωB97M-V missed our pass mark (tenfold, with differences under 50% off and 85% right in sign). No transition metal's rate was checked, nor the slowing at low pressure. These rates aren't in the simulation.", "CoCl2": {"fastest_at_400_°C": "CoCl2 → CoCl + Cl", "doubts": ["The splitting of Co2Cl4 isn't counted as decomposition. In ωB97M-V, under 0.1% of the formula units in 10 Pa are single CoCl2 at 100 °C, and 99.2% at 400 °C. The total lacks their reactions with each other, and the oligomers' own channels."], "log10 of a ceiling on the calculated channels' forward rate per second at 200, 300 and 400 °C": {"ωB97M-V": [-34.8, -26.1, -20.5], "PBE0-D3(BJ)": [-35.9, -26.8, -21.1], "r²SCAN-D4": [-36.8, -27.6, -21.7], "ωB97M(2)": [-34.3, -25.6, -20.1], "CCSD(T)": [-36.7, -27.6, -21.9]}}, "SiH4": {"fastest_at_400_°C": "SiH4 → SiH2 + H2", "doubts": ["This molecule is one of the check's. At 837 °C and high pressure, ωB97M-V's rate for single molecules is 7.4 times too slow."], "log10 of the calculated channels' forward rate per second at 200, 300 and 400 °C": {"ωB97M-V": [-13.9, -9.4, -6.3], "PBE0-D3(BJ)": [-14.8, -10.2, -6.9], "r²SCAN-D4": [-15.2, -10.5, -7.2], "ωB97M(2)": [-14.9, -10.2, -7.0], "CCSD(T)": [-14.4, -9.8, -6.7]}}}}, "simulated_growth": {"about": "Simulated every 25 °C. Growth is the metal's atoms a nm² in the last cycle, and counts from 0.15. It's unlimited, as in chemical vapour deposition, if it's over 30 or if a dose of the precursor by itself still deposits over a quarter as much after 200 to 1,900 s of it, on the shared steps, which lack any traps or routes that this cycle's add. That deposit may then still be changing, by tenfold or more. What one reactant deposits otherwise is named at about that share, and etching is a net loss of the metal. Such rates assume an endless supply of gas. Self-limited growth needn't be saturated, since the cycle may clear the residues that stop a reactant by itself. A window is where growth is self-limited, the metal's share of the deposit is within 9 at.% of the film's, the precursor doesn't go on depositing with its residues, and no foreign solid is named. One is named only if it's favoured at the end of every dose (in unlimited growth, of the precursor's), among the elements and the incomplete set of compounds, nearly all binary, that were calculated. The face also has to hold over one atom a nm² of each of its foreign elements, even if only in whole ligands, so a solid may be favoured within a window too. Of several, the one that gains most for each of its atoms is named, though another may be more stable. Where the cycles swing, and no solid passes that test in all of them, one that passes it in over half of them is named. Wherever growth passed those tests as self-limited, up to five cycles were also run with the precursor's dose 100 times as long, and likewise with that of any co-reactant with Al or Zn. The precursor's part of a deposit is its metal, and that co-reactant's is all the rest. Unless that part was then under 4.5 atoms a nm², or under 7.5 times the usual growth, whole runs followed with the dose 10 and 100 times as long, and one that swings gives its mean. A rise from one length to the next is steep if each usual dose's length adds over 0.15 atoms a nm², and over a quarter of the usual growth. Growth doesn't count as self-limited where that part passes 45 atoms a nm² (80 for the precursor on a metal, with a co-reactant of Si or B, or with one of Al or Zn where the precursor alone deposits under 0.15) with or after a steep rise, even if it then levels off. Where the hundredfold dose gave under 45, but over 13.5 and over 22.5 times the usual growth, a dose 1,000 times as long was run too, which counts only if its own rise is steep. All those runs start from the clean face, which a longer dose can poison sooner, so a rise can be missed. The amounts are given up to 400 °C, and not for the further runs. All four functionals put every checked deposition from a halide, a carbonyl or RuO4 too far uphill, by about half of its enthalpy's mean size, so a lack of growth, or etching, may be false even where they agree.", "doubt": "For this halide the functionals may err downhill. rev-vdW-DF2's enthalpy of 1/2 [CoCl2]2(g) → Co(s) + Cl2(g) at 25 °C is 0.99 eV, 40% under ωB97M-V's 1.66 (which uses the metal's measured sublimation), and optB88-vdW's is near it. So their growth, above all by the precursor alone, may be false or begin too cold. Any metal from the precursor by itself grows at this compound face's rates, though it would soon cover the face, so such growth may be false. In rev-vdW-DF2 CoCl2's dose is over 10,000 times its vapour pressure at 50 to 225 °C, so it would probably just condense there. The model doesn't let it, so any growth there may be false. At 125 °C in optB88-vdW the cycles don't settle, but swing, and their mean is given. Such swings need the model's uniform layer, and may not be real. In rev-vdW-DF2 at 225 to 400 °C a dose converts or removes nearly all of the main solid in the one layer within reach, so with a deeper reach it might go on.", "rev-vdW-DF2": {"outcomes": {"50 to 100 °C": "no growth of CoSi", "125 to 200 °C": "self-limited growth, off the film's composition", "225 to 325 °C": "self-limited growth, off the film's composition; a dose converts or removes nearly all of the main solid within reach, so the amounts may depend on that assumed depth", "350 to 650 °C": "unlimited growth, off the film's composition; a dose converts or removes nearly all of the main solid within reach, so the amounts may depend on that assumed depth"}, "°C": [100, 150, 200, 250, 300, 350, 400], "Co in a cycle": [0.014, 1.2, 10, 14, 34, 40], "Si in a cycle": [0.028, 2.4, 20, 29, 39, 67, 81], "Co from the precursor alone": [0, 0.017, 0, 0.021, 0.18, 2.0], "atoms a nm² in a cycle with longer doses of CoCl2": {"125 °C": {"times as long": [1, 10, 100], "Co": [0.23, 0.48, 5.4], "Si": [0.46, 0.97, 11]}}, "at_100_°C_where_the_cycles_give_no_growth": {"left_on_each_nm2": {"Si*": 15, "CoCl2*": 4.3, "SiCl*": 0.085}, "most_limiting_step": "CoCl* → Co* + Cl*, in the dose and purge of CoCl2. Its barrier on the bare face is 0.80 eV. Made ten times faster both ways, it raises the growth a few cycles later from 0.014 to 0.078, the most of 13 tried that pile up no residue. Over the last 20 of 200 more cycles the mean growth is 0.078 with that haste, and 0.014 without. It makes a bare adatom, which real growth may not need."}}, "r²SCAN+rVV10": {"°C": [100, 150, 200, 250, 300, 350, 400], "Co in a cycle": [0, 0, 14], "Si in a cycle": [0, 29], "Co from the precursor alone": [0, 0, 0.018, 0, 0.0068, 0], "atoms a nm² in a cycle with longer doses of CoCl2": {"200 °C": {"times as long": [1, 10, 100], "Co": [0.69, 5.7], "Si": [1.4, 11]}}, "at_175_°C_where_the_cycles_give_no_growth": {"left_on_each_nm2": {"Si*": 15, "CoCl2*": 3.9}, "most_limiting_step": "CoCl* → Co* + Cl*, in the dose and purge of SiH4. Its barrier on the bare face is 0.92 eV. Made ten times faster both ways, it raises the growth a few cycles later from 0.039 to 0.2, the most of 12 tried that pile up no residue. Over the last 20 of 200 more cycles the mean growth is 0.2 with that haste, and 0.039 without. It makes a bare adatom, which real growth may not need."}}, "optB88-vdW": {"outcomes": {"50 to 100 °C": "no growth of CoSi", "125 to 200 °C": "self-limited growth, off the film's composition", "225 to 300 °C": "self-limited growth, off the film's composition; a dose converts or removes nearly all of the main solid within reach, so the amounts may depend on that assumed depth", "325 to 650 °C": "unlimited growth, off the film's composition; a dose converts or removes nearly all of the main solid within reach, so the amounts may depend on that assumed depth"}, "°C": [100, 150, 200, 250, 300, 350, 400], "Co in a cycle": [0.051, 5.8, 15, 22, 34, 35], "Si in a cycle": [0.1, 23, 30, 44, 68, 71], "Co from the precursor alone": [0, 0.021, 0.009, 0.03, 0.013, 0.12, 0.81], "where_the_layer_swings_from_cycle_to_cycle_so_that_the_last_ones'_mean_is_given": "125 °C", "at_100_°C_where_the_cycles_give_no_growth": {"left_on_each_nm2": {"Si*": 14, "CoCl2*": 4.2, "SiCl*": 0.11}, "most_limiting_step": "CoCl* → Co* + Cl*, in the dose and purge of SiH4. Its barrier on the bare face is 0.79 eV. Made ten times faster both ways, it raises the growth a few cycles later from 0.051 to 0.34, the most of 14 tried that pile up no residue. Over the last 20 of 200 more cycles the mean growth is 0.34 with that haste, and 0.051 without. It makes a bare adatom, which real growth may not need."}}, "RPBE": {"outcomes": {"50 to 75 °C": "self-limited growth, off the film's composition", "100 to 650 °C": "self-limited growth, off the film's composition; a dose converts or removes nearly all of the main solid within reach, so the amounts may depend on that assumed depth"}, "°C": [100, 150, 200, 250, 300, 350, 400], "Co in a cycle": [14, 23, 26, 26, 26], "Si in a cycle": [24, 28, 37, 46, 52, 53, 51], "Co from the precursor alone": [0.011, 0, 0.024, 0, 0, 0]}, "rev-vdW-DF2, if every adsorbate crowds every other": {"50 to 175 °C": "no growth of CoSi", "200 to 250 °C": "self-limited growth, off the film's composition", "275 to 400 °C": "self-limited growth, off the film's composition; a dose converts or removes nearly all of the main solid within reach, so the amounts may depend on that assumed depth", "425 °C": "growth, off the film's composition; a dose converts or removes nearly all of the main solid within reach, so the amounts may depend on that assumed depth; the deposit rises steeply with a longer dose of CoCl2, to several layers", "450 to 650 °C": "unlimited growth, off the film's composition; a dose converts or removes nearly all of the main solid within reach, so the amounts may depend on that assumed depth"}, "rev-vdW-DF2, if a metal atom can join or leave the film with one halogen, as at a kink": {"50 to 250 °C": "self-limited growth, off the film's composition; a dose converts or removes nearly all of the main solid within reach, so the amounts may depend on that assumed depth", "275 °C": "unlimited growth, off the film's composition, with solid CoCl2 favoured; a dose converts or removes nearly all of the main solid within reach, so the amounts may depend on that assumed depth", "300 to 650 °C": "unlimited growth, off the film's composition; a dose converts or removes nearly all of the main solid within reach, so the amounts may depend on that assumed depth"}}, "one_simulated_cycle": {"about": "Cycle 3 of rev-vdW-DF2's simulation at 225 °C, on each nm². Only the largest amounts are given.", "doses": [{"dose": "CoCl2", "gases_given_off_less_taken_up": {"[CoCl2]2(g)": -7.1, "SiCl2(g)": 6.9, "CoCl2(g)": 0.12, "SiCl4(g)": 0.019}, "left_after_its_purge": {"CoCl2*": 3.9, "SiCl3*": 3.3}, "change_in_solids": {"CoSi(s)": 15, "CoSi2(s)": -5.0, "Co2Si(s)": 0.12}}, {"dose": "SiH4", "gases_given_off_less_taken_up": {"H2(g)": 80, "SiH4(g)": -41, "SiHCl3(g)": 3.3, "SiCl2(g)": 2.3, "SiH3Cl(g)": 0.026, "HCl(g)": 0.009}, "left_after_its_purge": {"Si*": 15, "Cl*": 3.4}, "change_in_solids": {"CoSi2(s)": 19, "CoSi(s)": -15, "Co2Si(s)": -0.12}}]}, "simulated_window_up_to_400_°C": {"rev-vdW-DF2": "none", "r²SCAN+rVV10": "none", "optB88-vdW": "none", "RPBE": "none", "agreement": "No functional has one.", "rev-vdW-DF2, if every adsorbate crowds every other": "none", "rev-vdW-DF2, if a metal atom can join or leave the film with one halogen, as at a kink": "none", "self-limited growth, without the window's other conditions": {"rev-vdW-DF2": "125 to 325 °C", "r²SCAN+rVV10": "200 to 400 °C", "optB88-vdW": "125 to 300 °C", "RPBE": "50 to 400 °C"}}}